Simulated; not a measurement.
{"formula": "Au2GeBi2", "space_group": "P-1", "property": "plasma frequency and Fermi velocity", "method": {"name": "r²SCAN", "program": "The DFT code and BoltzTraP2 26.3.1", "known_error": "In our tests on 28 metals, its plasma frequencies missed the measured ones by 13% in the median and were mostly too high, most of all in the magnets Fe and FeSn, at 1.7 and 2.6 times the measured."}, "notes": ["BoltzTraP2 interpolated the bands from 10474 irreducible k-points. The sums over the Fermi surface are at 300 K, without spin–orbit coupling. The plasma frequency is Drude's, unscreened. All electrons are taken to have one mean free path λ, which isn't calculated. Correlations that make electrons heavier are left out."], "structure": {"cell": {"a": 4.241, "b": 6.841, "c": 9.344, "alpha": 80.66, "beta": 73.48, "gamma": 71.18}, "sites": [["Au", "2i", 0.1624, 0.2733, 0.0283], ["Au", "2i", 0.2486, 0.1087, 0.6207], ["Ge", "2i", 0.2927, 0.9453, 0.8811], ["Bi", "2i", 0.2165, 0.6974, 0.5762], ["Bi", "2i", 0.278, 0.5762, 0.1986]], "relaxed_in": "r²SCAN", "starting_structure": "a calculated one from the Alexandria database"}, "values": {"plasma_frequency_eV": 4.46, "rms_fermi_velocity_1e5_m_per_s": 6.89, "resistivity_times_mean_free_path_1e-16_ohm_m2": 18.3, "lowest_plasma_frequency_eV": 3.87, "highest_plasma_frequency_eV": 5.19, "resistivity_times_mean_free_path_along_best_axis_1e-16_ohm_m2": 14.1, "resistivity_times_mean_free_path_along_worst_axis_1e-16_ohm_m2": 23.9}, "ground_state": {"method": "r²SCAN", "program": "dft", "energy_above_hull_meV_per_atom": 101, "magnetic_order": "none"}, "notes_on_the_results": {"notes": ["The plasma frequency is 5.19 eV at 24° from [101], 4.22 at 11° from [11−1] and 3.87 at 23° from [1−1−1], with a root mean square of 4.46. On their own k-mesh, these sums have 0.39 states per eV and atom at the Fermi level.", "The resistivity times λ is 14.1 × 10⁻¹⁶ Ω m² at 26° from [101], 19.7 at 10° from [11−1] and 23.9 at 22° from [1−1−1], with a harmonic mean of 18.3."]}, "run_times": {"this_property": ["r²SCAN single point with band energies, 21 runs (10 atoms, 180 k-points): from 25 s (bands at 1,163 k-points) to 1.8 min (bands at 1,164 k-points) on 16 vCPUs, summing to 17 min.", "BoltzTraP2, band interpolation and Boltzmann transport, 3 runs (10 atoms, 7 bands): from 4 s (178 irreducible k-points) to 10 s (1,262 irreducible k-points) on 4 vCPUs (Intel Xeon), summing to 19 s.", "BoltzTraP2, band interpolation and Boltzmann transport, 2 runs (10 atoms, 7 bands): 36 s (3,722 irreducible k-points) and 4.6 min (10,474 irreducible k-points) on 32 vCPUs (AMD EPYC).", "Together these used 7.3 vCPU-hours."]}}